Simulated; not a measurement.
{"formula": "NiRhPd", "space_group": "I4mm", "property": "relaxed structure and formation energy", "method": {"name": "r²SCAN", "program": "dft", "known_error": "On magnetic metals in our tests, it missed measured formation enthalpies by 0.08 eV per atom and volumes by 2% on average. Its competing phases and elements may have used any of our builds. Put on one zero, their energies agreed within 0.13 meV per atom in nine of ten, but about one magnetic run in fifty ended in another state."}, "notes": ["A learned potential took the relaxation's first steps, and DFT finished it. No distortion of lower symmetry was looked for, except any that an order of spins or orbitals brings, so the crystal may be unstable against one.", "The hull is built from a list of measured and predicted phases of these elements, in the same method. Most of those were relaxed by a learned potential and then loosely by DFT, which in a few left the potential's cell as it was.", "In our tests the cohesive energies of 22 transition metals missed by 0.4 eV per atom on average, and a compound carries its elements' errors in proportion.", "The states at the Fermi level are averaged over about 0.1 eV.", "The formation energy is relative to ferromagnetic fcc Ni, fcc Rh and fcc Pd (ferromagnetic in r²SCAN, unlike the real metal; the moments lower that metal by about 10 meV per Pd atom).", "Our list of phases has no other structure of this formula, so none was compared.", "The calculation leaves out spin–orbit coupling, which is strong on Rh, and can change or remove the moments, and with them the order and any gap.", "r²SCAN can give a metal moments that are too large, or that the real one lacks, and can choose the wrong order."], "structure": {"cell": {"a": 2.685, "c": 11.058}, "sites": [["Ni", "2a", 0, 0, 0], ["Rh", "2a", 0, 0, 0.3479], ["Pd", "2a", 0, 0, 0.6645]], "relaxed_in": "r²SCAN", "before_relaxation": {"source": "a calculated one from the Alexandria database", "space_group": "I4mm", "cell": {"a": 2.718, "c": 11.171}, "sites": [["Ni", "2a", 0, 0, 0], ["Rh", "2a", 0, 0, 0.3472], ["Pd", "2a", 0, 0, 0.6648]]}}, "values": {"formation_energy_eV_per_atom": 0.028, "energy_above_hull_meV_per_atom": 38, "cohesive_energy_eV_per_atom": 4.7, "band_gap_eV": 0.0, "states_at_fermi_level_per_eV_per_atom": 0.9, "unenhanced_sommerfeld_coefficient_mJ_per_K2_per_mol_of_atoms": 2.13, "density_g_per_cm3": 11.16, "volume_Å3_per_atom": 13.29, "magnetic_order": "ferromagnetic", "kind_of_order_is_decided_in_this_method": true, "net_moment_μB_per_formula_unit": 2.3, "dimensions_of_bonding": 3, "is_polar": true, "nearest_neighbours_Å": {"Ni–Rh": 2.54, "Ni–Pd": 2.63}, "neighbours": {"Ni": "4 Rh at 2.54 Å, 4 Pd at 2.63 Å and 4 Ni at 2.69 Å [cuboctahedron]", "Rh": "4 Ni at 2.54 Å, 4 Rh at 2.69 Å and 4 Pd at 2.78 Å [cuboctahedron]", "Pd": "4 Ni at 2.63 Å, 4 Pd at 2.69 Å and 4 Rh at 2.78 Å [cuboctahedron]"}, "lowest_mixture_of_other_formulas": [{"formula": "NiPd3", "space_group": "P4/mmm", "share_of_atoms": 0.444, "formation_energy_eV_per_atom": -0.023, "structure_is_by_analogy": true}, {"formula": "Ni4Rh", "space_group": "I4/m", "share_of_atoms": 0.278, "formation_energy_eV_per_atom": -0.002, "structure_is_from": "Alexandria"}, {"formula": "Rh", "share_of_atoms": 0.278}], "energy_above_that_mixture_meV_per_atom": 38}, "run_times": {"relaxation_and_ground_state": ["The learned potential PET-OMat, first guess at the structure, which DFT may not use (3 atoms): 9 s on 4 vCPUs (Intel Xeon).", "r²SCAN single point, 12 runs: from 6 s (3 atoms, 243 k-points, spin-polarised) to 27 s (6 atoms, 400 k-points, spin-polarised, light settings) on 4 vCPUs (AMD EPYC), summing to 2.9 min.", "r²SCAN single point, 3 runs (spin-polarised): from 14 s (12 atoms, 288 k-points, light settings) to 25 s (12 atoms, 200 k-points, light settings) on 16 vCPUs (AMD EPYC), summing to 57 s.", "r²SCAN relaxation (3 atoms, 1,125 k-points, spin-polarised, 5 steps): 23 s on 4 vCPUs (AMD EPYC).", "r²SCAN relaxation, 2 runs (spin-polarised): 10 s (6 atoms, 484 k-points, 5 steps) and 39 s (3 atoms, 5,400 k-points, 7 steps) on 16 vCPUs (AMD EPYC).", "r²SCAN single point with band energies (3 atoms, 5,400 k-points, bands at 460 k-points, spin-polarised): 22 s on 16 vCPUs (AMD EPYC).", "Together these used 48 vCPU-minutes."]}}